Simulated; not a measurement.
{"formula": "HfMn3B2", "space_group": "P6/mmm", "property": "electric field gradients and quadrupole couplings", "method": {"name": "r²SCAN", "program": "dft", "known_error": "In our tests on 74 crystals, none a known magnet or with a U, 83 quadrupole couplings lay typically 10% from the measured ones, but small ones can be far off, and in four salts with nearly degenerate d orbitals Fe's Mössbauer splittings were mostly 1.6 to 3 times too large."}, "notes": ["The gradients are for atoms at rest. Vzz is the tensor's principal value of largest size. A coupling is the size of eQVzz/h, for the isotope's tabulated quadrupole moment Q (Stone, IAEA, INDC(NDS)-0833, 2021).", "Spin–orbit coupling is left out, which can move the gradients at and beside Hf. In our tests it moved some heavy elements' by next to nothing, and Bi's in Bi₂Se₃ by over half.", "The gradients are those of the magnetic state, whose order, uneven filling of the orbitals or slight distortion can give a site a gradient or an asymmetry that the structure's symmetry forbids. Where it makes a site's atoms differ, the largest is given. An NQR line leaves out the hyperfine field of that order, which would split it.", "The remaining notes are on the crystal's structure and ground state.", "r²SCAN can give a metal moments that are too large, or that the real one lacks, and can choose the wrong order."], "caution": "Some of these results are doubtful; see the notes after them.", "values": {"sites": {"Hf": {"Vzz_1e21_V_per_m2": -5.82, "asymmetry": 0.0, "isotope": "177Hf", "quadrupole_coupling_size_MHz": 474, "highest_NQR_line_MHz": 102}, "Mn": {"Vzz_1e21_V_per_m2": -7.68, "asymmetry": 0.48, "isotope": "55Mn", "quadrupole_coupling_size_MHz": 61.3, "highest_NQR_line_MHz": 17.7}, "B": {"Vzz_1e21_V_per_m2": -0.8, "asymmetry": 0.0, "Vzz_axis": "along c", "isotope": "11B", "quadrupole_coupling_size_MHz": 0.783, "highest_NQR_line_MHz": 0.392}}}, "structure": {"cell": {"a": 5.006, "c": 3.094}, "sites": [["Hf", "1a", 0, 0, 0], ["Mn", "3g", 0.5, 0, 0.5], ["B", "2c", "1/3", "2/3", 0]], "relaxed_in": "r²SCAN", "starting_structure": "a calculated one from the Alexandria database"}, "ground_state": {"method": "r²SCAN", "program": "dft", "energy_above_hull_meV_per_atom": 158, "magnetic_order": "ferromagnetic"}, "notes_on_the_results": {"notes": ["By Löwdin's projections, B's p orbital along the axis of Vzz holds 0.98 electrons, and the two across it 0.93 each on average. These counts move charge from anions to cations, so they compare only between sites with like neighbours, and to about 0.03 electron. In our tests an imbalance of under 0.2 electron followed the gradient poorly.", "At Hf and Mn, a coarser mesh of k-points may change the gradient by up to a quarter, or by 0.04 × 10²¹ V/m² where it is small."]}, "run_times": {"this_property": ["r²SCAN single point with electric field gradients (6 atoms, 6,656 k-points, spin-polarised): 16 s on 16 vCPUs (AMD EPYC).", "r²SCAN single point with electric field gradients (6 atoms, 3,549 k-points, spin-polarised): 80 s on 4 vCPUs (Intel Xeon).", "r²SCAN single point (6 atoms, 1,600 k-points, spin-polarised): 52 s on 4 vCPUs (Intel Xeon).", "Together these used 13 vCPU-minutes."]}}